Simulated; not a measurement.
{"material": "amorphous Sm₀.₈Si₀.₂O₁.₃₇N₀.₁₅ on Ge", "family": "amorphous insulators on silicon, germanium and other cubic channels", "design": {"channel": "Ge", "host": "Sm", "guest": "Si", "share": 0.2, "nitrogen": 0.1}, "what": "one cell of amorphous Sm₀.₈Si₀.₂O₁.₃₇N₀.₁₅", "formula": "Sm32N6O55Si8", "method": "Quenched from the melt with the learned potential PET-MAD, which also gave the vibrations, and relaxed with its cell in r²SCAN (our DFT code). The gap with vibrations is from one snapshot, so its difference from the gap at rest is noisy. A gap is at Γ. It passes over one filled level for every 20 anions, and up to as many empty ones that are spread over fewer than ten atoms. The optical permittivity is from r²SCAN in VASP.", "check_against_measurements": {"summary": "This method failed its check, against internal photoemission from one group on 12 channels and photoemission from seven groups on silicon. Between channels, a change in the insulator's conduction edge over the channel's valence edge was 0.68 eV off (root mean square), where 0.5 was allowed and predicting no change gives 0.70. A change of insulator was 0.69 eV off for electrons, against 0.64, and 0.87 for holes, against 0.92. Without silica, both were about twice as far off as predicting no change. Against internal photoemission, the conduction edges of insulators other than silica lay 0.5 eV too low on silicon, on average, and 0.5 eV too high on germanium. Barriers for holes were 0.7 eV too high on average, and Al₂O₃'s and HfO₂'s on silicon 0.9 to 2.3 eV too high. Nine of the alloy channels weren't compared, SiGe among them. The channel's gap, which the barrier for electrons subtracts, is unchecked, as are the density, the permittivity and the bonds.", "properties": {}}, "known_limit": "Where our DFT code holds a lanthanide's 4f shell in the core, it uses pslibrary's PAW files with an added f projector. That projector was set by agreement with VASP, so a repeat in VASP isn't wholly independent.", "caveats": ["The learned potential treated Sm as Y. DFT has Sm with its 4f shell in the core, so the edges leave out any 4f levels.", "By our own rule, a cell is partly crystallised if its cations' strongest Bragg peak is over half a perfect crystal's. Glassy ones have 0.15 to 0.4 of it, and some lie between.", "The hybrid's gaps of these glasses can miss those of real films by about 2 eV either way. Silica's is 9.9 eV against a measured 8.9 (Afanas'ev and Stesmans, 2000)."], "quench_ps": 13.8, "partly_crystallised": false, "density_g_cm3": 6.284, "optical_permittivity_zz": 3.826, "gap_ev": {"r2scan": 3.277, "hse06": 4.111, "dielectric_dependent_pbe0": 4.927, "dielectric_dependent_pbe0_with_vibrations": 4.774}, "cations": {"Si": {"anions_around": 4.0, "median_bond_angstrom": 1.642}, "Sm": {"anions_around": 6.281, "median_bond_angstrom": 2.377}}, "largest_force_left_ev_angstrom": 0.047, "structure_from_learned_potential": {"lattice_angstrom": [[11.391, 0.0, 0.0], [0.0, 11.391, 0.0], [0.0, 0.0, 11.391]], "sites_fractional": [["O", 0.0086, 0.3433, 0.816], ["Sm", 0.6506, 0.0503, 0.5106], ["Sm", 0.3802, 0.2877, 0.5826], ["O", 0.7292, 0.5541, 0.0543], ["Si", 0.6934, 0.0925, 0.118], ["O", 0.4568, 0.3517, 0.1379], ["O", 0.7419, 0.6579, 0.3514], ["Si", 0.3179, 0.1792, 0.8245], ["O", 0.8967, 0.7126, 0.6271], ["O", 0.5064, 0.1596, 0.4589], ["Sm", 0.3128, 0.2591, 0.0628], ["O", 0.3415, 0.9112, 0.5885], ["O", 0.994, 0.1324, 0.5815], ["O", 0.0227, 0.5898, 0.7736], ["Sm", 0.2392, 0.9516, 0.1767], ["Sm", 0.3983, 0.8321, 0.422], ["O", 0.8583, 0.2953, 0.4884], ["O", 0.6699, 0.3941, 0.3418], ["Sm", 0.8324, 0.2896, 0.2425], ["O", 0.1891, 0.2644, 0.2256], ["N", 0.3226, 0.1104, 0.6905], ["Sm", 0.8856, 0.9362, 0.9949], ["N", 0.5113, 0.6281, 0.2105], ["Sm", 0.8805, 0.2921, 0.6895], ["N", 0.5496, 0.0019, 0.7111], ["O", 0.7938, 0.5977, 0.8113], ["O", 0.6033, 0.9945, 0.1651], ["O", 0.3588, 0.9139, 0.8271], ["O", 0.3634, 0.0844, 0.1287], ["O", 0.0051, 0.2023, 0.3485], ["Sm", 0.0386, 0.2185, 0.9587], ["Sm", 0.6909, 0.716, 0.9302], ["Sm", 0.958, 0.9824, 0.2787], ["O", 0.6668, 0.2153, 0.1826], ["O", 0.7792, 0.7959, 0.0955], ["O", 0.2384, 0.8172, 0.0273], ["O", 0.0984, 0.9325, 0.7046], ["Sm", 0.1783, 0.4454, 0.7854], ["O", 0.7451, 0.349, 0.8225], ["Sm", 0.6218, 0.191, 0.8021], ["Sm", 0.8595, 0.4502, 0.9552], ["O", 0.9896, 0.5782, 0.0576], ["O", 0.0092, 0.8177, 0.9008], ["O", 0.2183, 0.2131, 0.4616], ["Sm", 0.858, 0.6428, 0.1931], ["Si", 0.3997, 0.9815, 0.7037], ["N", 0.9245, 0.32, 0.0819], ["Sm", 0.5269, 0.509, 0.0617], ["Sm", 0.2523, 0.5191, 0.4395], ["Si", 0.1531, 0.1894, 0.3389], ["O", 0.8307, 0.0596, 0.1455], ["Sm", 0.4033, 0.7158, 0.8735], ["Sm", 0.6007, 0.8057, 0.2112], ["O", 0.5987, 0.7618, 0.7324], ["Sm", 0.1176, 0.6766, 0.9548], ["O", 0.6657, 0.0954, 0.9774], ["O", 0.5472, 0.5773, 0.8744], ["Sm", 0.6316, 0.487, 0.7284], ["Sm", 0.3246, 0.6786, 0.1799], ["O", 0.3161, 0.3179, 0.7925], ["N", 0.8266, 0.0646, 0.4098], ["O", 0.2121, 0.802, 0.3189], ["O", 0.4094, 0.8572, 0.2308], ["Sm", 0.5206, 0.2704, 0.304], ["Sm", 0.9029, 0.9898, 0.7021], ["O", 0.9166, 0.4714, 0.2871], ["O", 0.4447, 0.1652, 0.8984], ["Si", 0.9148, 0.1662, 0.4639], ["O", 0.9804, 0.7798, 0.297], ["Sm", 0.7138, 0.7445, 0.5221], ["Si", 0.0909, 0.7731, 0.3898], ["Sm", 0.1008, 0.7439, 0.6564], ["Si", 0.8945, 0.5972, 0.7115], ["Sm", 0.1587, 0.952, 0.889], ["Sm", 0.4819, 0.9976, 0.0043], ["O", 0.2068, 0.5442, 0.2548], ["O", 0.3422, 0.5954, 0.0094], ["O", 0.956, 0.066, 0.8668], ["O", 0.7505, 0.8983, 0.8408], ["Sm", 0.0803, 0.4339, 0.1623], ["O", 0.3892, 0.6506, 0.4482], ["O", 0.1102, 0.6596, 0.4763], ["Sm", 0.176, 0.0374, 0.5581], ["O", 0.2308, 0.4308, 0.6052], ["N", 0.215, 0.1351, 0.9213], ["O", 0.7659, 0.1352, 0.679], ["O", 0.0696, 0.8796, 0.4847], ["Si", 0.6507, 0.8941, 0.7343], ["O", 0.5328, 0.8068, 0.9977], ["O", 0.543, 0.3258, 0.6841], ["O", 0.8663, 0.4809, 0.6335], ["O", 0.7413, 0.9073, 0.6199], ["Sm", 0.5415, 0.5454, 0.3825], ["O", 0.0521, 0.9815, 0.1021], ["O", 0.1551, 0.045, 0.3308], ["Sm", 0.8087, 0.4814, 0.4442], ["O", 0.1685, 0.3801, 0.9983], ["O", 0.4161, 0.4003, 0.4173], ["O", 0.5909, 0.8612, 0.4232], ["O", 0.2305, 0.6677, 0.7879], ["O", 0.6512, 0.566, 0.551]]}, "structure_after_r2scan": {"lattice_angstrom": [[11.51, 0.002, -0.161], [0.002, 12.066, 0.119], [-0.161, 0.119, 11.42]], "sites_fractional": [["O", 0.0095, 0.3395, 0.835], ["Sm", 0.6497, 0.0502, 0.5036], ["Sm", 0.3704, 0.2894, 0.5921], ["O", 0.7348, 0.5531, 0.0521], ["Si", 0.6921, 0.0875, 0.1339], ["O", 0.4664, 0.3538, 0.1321], ["O", 0.7386, 0.6562, 0.3502], ["Si", 0.3141, 0.1607, 0.8295], ["O", 0.8903, 0.6874, 0.6143], ["O", 0.505, 0.1678, 0.469], ["Sm", 0.3268, 0.2494, 0.0601], ["O", 0.3454, 0.9191, 0.5841], ["O", 0.0003, 0.1455, 0.5884], ["O", 0.0283, 0.5913, 0.7735], ["Sm", 0.2373, 0.962, 0.1674], ["Sm", 0.397, 0.8327, 0.4174], ["O", 0.8637, 0.2942, 0.4831], ["O", 0.6709, 0.398, 0.3394], ["Sm", 0.8317, 0.2908, 0.2514], ["O", 0.1923, 0.2544, 0.2228], ["N", 0.3202, 0.1015, 0.6949], ["Sm", 0.8749, 0.9462, 0.9954], ["N", 0.5047, 0.625, 0.2003], ["Sm", 0.8863, 0.2839, 0.6976], ["N", 0.5514, 0.0016, 0.6997], ["O", 0.7975, 0.5912, 0.8053], ["O", 0.615, 0.9824, 0.1732], ["O", 0.3751, 0.9179, 0.8246], ["O", 0.3773, 0.0845, 0.1411], ["O", 0.0093, 0.2011, 0.3508], ["Sm", 0.0385, 0.1976, 0.9844], ["Sm", 0.6939, 0.7155, 0.922], ["Sm", 0.9615, 0.9842, 0.2898], ["O", 0.6635, 0.1973, 0.2065], ["O", 0.7809, 0.7908, 0.0892], ["O", 0.2321, 0.8266, 0.0261], ["O", 0.0813, 0.9398, 0.686], ["Sm", 0.1784, 0.4324, 0.8144], ["O", 0.7453, 0.3422, 0.8248], ["Sm", 0.6225, 0.1844, 0.8045], ["Sm", 0.8679, 0.4422, 0.9559], ["O", 0.9967, 0.5699, 0.0538], ["O", 0.9958, 0.8362, 0.8938], ["O", 0.2179, 0.2167, 0.4611], ["Sm", 0.8653, 0.6395, 0.1907], ["Si", 0.4042, 0.9836, 0.6995], ["N", 0.9278, 0.3188, 0.0914], ["Sm", 0.5396, 0.508, 0.06], ["Sm", 0.2564, 0.5303, 0.4516], ["Si", 0.155, 0.1883, 0.3383], ["O", 0.8301, 0.0615, 0.155], ["Sm", 0.4005, 0.7233, 0.8584], ["Sm", 0.6055, 0.7956, 0.21], ["O", 0.595, 0.7705, 0.7273], ["Sm", 0.1074, 0.6883, 0.9447], ["O", 0.6619, 0.0959, 0.9926], ["O", 0.542, 0.5804, 0.8692], ["Sm", 0.6278, 0.4775, 0.7329], ["Sm", 0.3183, 0.6831, 0.1642], ["O", 0.3013, 0.2934, 0.8024], ["N", 0.8401, 0.066, 0.4248], ["O", 0.2137, 0.8048, 0.3052], ["O", 0.412, 0.8537, 0.2171], ["Sm", 0.5177, 0.2776, 0.3127], ["Sm", 0.8947, 0.0022, 0.6972], ["O", 0.923, 0.4732, 0.2905], ["O", 0.4439, 0.1527, 0.8996], ["Si", 0.9217, 0.1715, 0.4682], ["O", 0.9841, 0.7798, 0.2825], ["Sm", 0.7051, 0.7382, 0.5295], ["Si", 0.0952, 0.7767, 0.3746], ["Sm", 0.0815, 0.7569, 0.6409], ["Si", 0.8991, 0.5849, 0.7103], ["Sm", 0.1689, 0.9394, 0.868], ["Sm", 0.484, 0.9882, 0.0117], ["O", 0.2148, 0.5485, 0.2574], ["O", 0.2973, 0.6051, 0.9775], ["O", 0.9288, 0.0885, 0.8631], ["O", 0.736, 0.9044, 0.8428], ["Sm", 0.0914, 0.4311, 0.1665], ["O", 0.3987, 0.6557, 0.4556], ["O", 0.1149, 0.6716, 0.4652], ["Sm", 0.1782, 0.0383, 0.5509], ["O", 0.2426, 0.4399, 0.6241], ["N", 0.2178, 0.1137, 0.9284], ["O", 0.7557, 0.1395, 0.666], ["O", 0.072, 0.8804, 0.4631], ["Si", 0.6461, 0.8966, 0.729], ["O", 0.5308, 0.7975, 0.995], ["O", 0.5327, 0.3227, 0.7005], ["O", 0.8803, 0.4688, 0.6423], ["O", 0.7401, 0.9032, 0.6204], ["Sm", 0.5413, 0.5451, 0.3804], ["O", 0.0456, 0.004, 0.1011], ["O", 0.161, 0.0515, 0.3333], ["Sm", 0.8154, 0.4839, 0.4488], ["O", 0.1759, 0.3623, 0.0065], ["O", 0.4148, 0.4065, 0.4249], ["O", 0.5909, 0.8562, 0.4179], ["O", 0.2141, 0.7425, 0.7813], ["O", 0.6541, 0.5584, 0.5552]]}, "run_times": ["r²SCAN and HSE06 on the channel's crystal in our DFT code (8 atoms): 44 s on 16 vCPUs (Intel Xeon).", "melt, quench and vibrations of the glass with PET-MAD, 6 runs (101 atoms): 2,390 to 2,556 s each on 4 vCPUs (AMD EPYC).", "r²SCAN relaxation of the glass in our DFT code, 6 runs (101 atoms): 159 to 736 s each on 16 vCPUs (AMD EPYC, Intel Xeon).", "levels of the glass in our DFT code, once with HSE06 and twice with dielectric-dependent PBE0, 6 runs (101 atoms): 459 to 633 s each on 16 vCPUs (AMD EPYC, Intel Xeon).", "melt and quench of the insulator on the channel with PET-MAD, 10 runs (227 atoms): 548 to 1,308 s each on 16 vCPUs (AMD EPYC, Intel Xeon).", "r²SCAN relaxation of the stack in our DFT code, 10 runs (227 atoms): 321 to 969 s each on 16 vCPUs (AMD EPYC, Intel Xeon)."]}